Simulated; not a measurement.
{"formula": "Ba2PaVO6", "space_group": "Fm-3m", "property": "band gap", "method": {"name": "HSE06, without phonons or spin–orbit coupling, but for the values that name the coupling", "program": "dft", "known_error": "In our tests on seven magnetic oxides of Ti or V, HSE06's gap was 0.9 to 2.2 eV wider than the measured one."}, "notes": ["Whether the gap is direct is judged in the zone of the magnetic cell, which is twice as large as the crystal's primitive cell and folds its bands.", "Excitations within a partly filled d shell can absorb light far below this gap.", "That is with the moments along c, and is only an estimate, since a magnet's band edges may be other states in the two methods.", "The remaining notes are on the crystal's structure and ground state.", "Few compounds of Pa have been made, so a missing competing phase is likelier than usual.", "r²SCAN can choose the wrong magnetic order, or give one to a crystal that really has none."], "caution": "The crystal's structure or ground state is in some doubt; see the notes after the results.", "values": {"band_gap_eV": 2.62, "gap_type": "direct", "least_direct_gap_eV": 2.62, "band_gap_with_spin_orbit_eV": 2.6}, "structure": {"cell": {"a": 8.406}, "sites": [["Ba", "8c", 0.25, 0.25, 0.25], ["Pa", "4a", 0, 0, 0], ["V", "4b", 0.5, 0.5, 0.5], ["O", "24e", 0.2584, 0, 0]], "relaxed_in": "r²SCAN", "starting_structure": "a calculated one from the Alexandria database"}, "ground_state": {"method": "r²SCAN", "program": "dft", "energy_above_hull_meV_per_atom": 0, "band_gap_eV": 0.62, "band_gap_with_spin_orbit_eV": 0.6, "magnetic_order": "antiferromagnetic"}, "notes_on_the_results": {"notes": ["The gap with spin–orbit coupling is HSE06's, less the 0.02 eV that the coupling takes from the gap in r²SCAN on this structure.", "The coupling changes the ground state's gap by at most a third, and on average narrows its direct gaps by under a third of the least one, so the bands are taken not to be inverted by it.", "The remaining notes are on the crystal's structure and ground state.", "In its magnetic order, a distortion strains the crystal by up to 0.9% and shifts atoms by up to 0.04 Å, which is averaged out in the structure that is given."]}, "run_times": {"this_property": ["HSE06 single point with band energies (20 atoms, 32 k-points, bands at 1 k-point, spin-polarised): 5.8 min on 16 vCPUs (Intel Xeon)."]}}